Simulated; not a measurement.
{"formula": "AlCrTiO6", "space_group": "P4_2nm", "property": "lattice thermal conductivity", "of": {"temperature_K": 300}, "method": {"name": "harmonic phonons by finite displacements in r²SCAN+U", "program": "Our DFT code for the forces and phonopy 4.13 for the interpolation, with our own scripts for the force constants and sums", "known_error": "In our tests of r²SCAN, 11 of 136 crystals with a measured structure had an imaginary mode, and in 7 crystals whose lowest mode was at 20i to 73i cm⁻¹, VASP's lay within 9 cm⁻¹ of it."}, "notes": ["The electrons are smeared by 0.15 eV, which weakens any anomaly that comes from the Fermi surface.", "r²SCAN can invent an imaginary mode in a magnetic metal: in our test it gave a stable ferromagnet (hcp Co) a large one, in two programs.", "The k-points can move a metal's low modes far: in our tests a denser mesh raised one by half in one metal, and made a large imaginary one real in another.", "The spectrum is that of this magnetic state, and weak moments that the real metal lacks could hide an instability.", "The remaining notes are on the crystal's structure and ground state.", "r²SCAN+U can choose the wrong magnetic order, or give one to a crystal that really has none."], "caution": "Some of these results are doubtful; see the notes after them.", "structure": {"cell": {"a": 4.441, "c": 8.698}, "sites": [["Al", "2a", 0, 0, 0], ["Cr", "2a", 0, 0, 0.3296], ["Ti", "2a", 0, 0, 0.6598], ["O", "4c", 0.1904, 0.1904, 0.17], ["O", "4c", 0.2004, 0.2004, 0.4987], ["O", "4c", 0.2077, 0.2077, 0.84]], "relaxed_in": "r²SCAN+U (U = 1 eV on Cr and 1.4 eV on Ti)", "starting_structure": "a calculated one from the Alexandria database"}, "values": {"conductivity_W_per_m_K": null}, "ground_state": {"method": "r²SCAN+U", "program": "our DFT code", "energy_above_hull_meV_per_atom": 99, "magnetic_order": "ferromagnetic", "kind_of_order_is_decided_in_this_method": false}, "notes_on_the_results": {"notes": ["No conductivity was calculated, since the Boltzmann equation needs every phonon to be real.", "The imaginary modes weren't calculated again with more k-points, although too few can make one where the bands are steep.", "There are imaginary modes at 6 of the 6 wavevectors that were calculated. The lowest calculated mode is 122i cm⁻¹ at M. It has 54% of its kinetic energy on Ti and 35% on Cr, and moves the atoms mostly perpendicular to c. Ti moves furthest. So the crystal, as calculated, would distort at 0 K, unless zero-point motion prevents it. Heat can make such a structure stable, which harmonic phonons can't show.", "The remaining notes are on the crystal's structure and ground state.", "The magnetic order is undecided, since the lowest states are too close to rank with confidence.", "The crystal comes out as a metal with its U, which suits insulators: a U favours moments, and an order of charges or orbitals that would open a gap can be missed."]}, "run_times": {"this_property": ["Our DFT code, r²SCAN+U single point, 74 runs (spin-polarised): from 22 s (18 atoms, 288 k-points) to 4.7 min (36 atoms, 144 k-points) on 16 vCPUs, summing to 2.4 h.", "phonopy, phonon spectrum and thermal properties from given force constants (18 atoms): 1 s on 4 vCPUs (AMD EPYC).", "phonopy, phonon density of states from given force constants (18 atoms): 1 s on 4 vCPUs (AMD EPYC).", "Together these used 39 vCPU-hours."]}}